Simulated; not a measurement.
{"formula": "Sr2Bi2O5", "space_group": "P2_1/m", "property": "surface energy and band edges", "of": {"face": "(1 0 0)", "termination": "O, with Bi at 0.73 Å beneath it as cut"}, "method": {"name": "r²SCAN on a slab, with HSE06 for the band edges that are marked so", "program": "dft", "known_error": "In our tests on ten faces, ionisation energies were on average 0.4 eV off in HSE06 and 0.8 in r²SCAN, and up to 1.1 and 1.7 too low (MgO), and seven faces' affinities 0.3 and 0.4 eV off on average, and up to 0.9 and 1.2; the surface energy is untested."}, "notes": ["The cut breaks 4.2 Sr–O (2.76 Å) bonds per nm², for the two new faces together.", "The slab is bare and stoichiometric. A learned potential (PET-OMat) chose its cut and starting positions, from which r²SCAN relaxed it, with its middle held. A reconstruction may have been missed."], "values": {"surface_energy_J_per_m2": 0.18, "ionisation_energy_eV": 5.22, "electron_affinity_eV": 2.54, "ionisation_energy_hse06_eV": 5.59, "electron_affinity_hse06_eV": 2.37, "gap_at_face_eV": 2.68, "tensile_surface_stress_averaged_over_directions_N_per_m": 0.4, "outer_atoms_move_out_from_slab_middle_A": {"O": -0.16}}, "structure": {"cell": {"a": 7.433, "b": 6.186, "c": 7.666, "beta": 104.49}, "sites": [["Sr", "2e", 0.1058, 0.25, 0.1495], ["Sr", "2e", 0.1325, 0.25, 0.6579], ["Bi", "2e", 0.617, 0.25, 0.0364], ["Bi", "2e", 0.6333, 0.25, 0.5256], ["O", "2e", 0.5162, 0.25, 0.7518], ["O", "4f", 0.1719, 0.5106, 0.4091], ["O", "4f", 0.1865, 0.5106, 0.9276]], "relaxed_in": "r²SCAN", "starting_structure": "a calculated one from the Materials Project", "slab": {"atoms": 54, "thickness_A": 21.6, "surface_cell": {"a": 6.19, "b": 7.67, "gamma": 90.0}}}, "ground_state": {"method": "r²SCAN", "program": "dft", "energy_above_hull_meV_per_atom": 0, "magnetic_order": "none"}, "notes_on_the_results": {"notes": ["The values leave out spin–orbit coupling, which takes the crystal's gap from 2.68 to 2.62 eV, and can move both band edges.", "The remaining notes are on the crystal's structure and ground state.", "Without spin–orbit coupling, a wide gap in r²SCAN of an oxide of Bi is typically within about 10% of the measured edge of absorption."]}, "run_times": {"this_property": ["The learned potential PET-OMat, first guess at the structure, which DFT may not use (18 atoms): 8 s on 4 vCPUs (AMD EPYC).", "The learned potential PET-OMat, screening and relaxations of candidate slabs, 3 runs (at most 128 atoms): from 62 s (1 face) to 8.3 min (15 faces) on 16 vCPUs, summing to 12 min.", "r²SCAN relaxation in a fixed cell, 6 runs (cell with vacuum): from 19 s (54 atoms, 9 k-points, 5 steps) to 54 s (54 atoms, 9 k-points, 4 steps) on 16 vCPUs, summing to 3.5 min.", "r²SCAN single point, 7 runs (cell with vacuum): from 12 s (36 atoms, 12 k-points) to 80 s (54 atoms, 12 k-points) on 16 vCPUs, summing to 4.0 min.", "r²SCAN single point, 5 runs: from 9 s (18 atoms, 48 k-points) to 18 s (36 atoms, 4 k-points, cell with vacuum) on 4 vCPUs (AMD EPYC), summing to 64 s.", "r²SCAN single point with band energies, 3 runs (cell with vacuum): from 29 s (54 atoms, 12 k-points, bands at 16 k-points) to 90 s (90 atoms, 8 k-points, bands at 14 k-points) on 16 vCPUs (AMD EPYC), summing to 3.1 min.", "r²SCAN single point with band energies (18 atoms, 24 k-points, bands at 1 k-point): 6 s on 4 vCPUs (AMD EPYC).", "HSE06 single point with band energies (18 atoms, 24 k-points, bands at 3 k-points): 20 s on 16 vCPUs (AMD EPYC).", "HSE06 single point, 3 runs (4 k-points, cell with vacuum): from 26 s (36 atoms) to 96 s (54 atoms) on 16 vCPUs, summing to 2.7 min.", "Together these used 6.9 vCPU-hours.", "These runs were for 3 cuts of its faces together."]}}